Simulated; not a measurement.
{"formula": "MgZnSnO4", "space_group": "Imma", "property": "elastic stiffness", "method": {"name": "r²SCAN, from the stresses under strains of about 1% with the atoms relaxed, at 0 K", "program": "dft", "known_error": "In our tests of r²SCAN on semiconductors and insulators without moments, the bulk modulus was typically 6% from the measured one (167 crystals), and the shear modulus 4%, mostly too high (57)."}, "notes": ["The constants are the independent ones, in Voigt's notation, with x along a and y in the plane of a and b.", "The first three moduli are a polycrystal's, as Hill's means of Reuss's and Voigt's bounds, and they give the sound speeds and the Debye temperature. The hydrostatic bulk modulus is a single crystal's, in the limit of zero pressure. The minimum conductivity is Cahill's estimate of what vibrations alone would carry in the same solid fully disordered, at high temperature, and isn't the crystal's.", "An elastically stable crystal can still have unstable vibrations.", "The values leave out spin–orbit coupling.", "The remaining notes are on the crystal's structure and ground state.", "The gap in r²SCAN is typically 20 to 30% too narrow, by our tests."], "structure": {"cell": {"a": 6.007, "b": 6.22, "c": 8.587}, "sites": [["Mg", "4c", 0.25, 0.25, 0.25], ["Zn", "4e", 0, 0.25, 0.6409], ["Sn", "4a", 0, 0, 0], ["O", "8h", 0, 0.0193, 0.2363], ["O", "8i", 0.2337, 0.25, 0.0043]], "relaxed_in": "r²SCAN", "starting_structure": "a calculated one from the Alexandria database"}, "values": {"bulk_modulus_GPa": 155, "shear_modulus_GPa": 75.5, "young_modulus_GPa": 195, "poisson_ratio": 0.29, "elastically_stable": true, "elastic_constants_GPa": {"C11": 235, "C12": 79.4, "C13": 115, "C22": 318, "C23": 122, "C33": 220, "C44": 103, "C55": 85.0, "C66": 54.5}, "density_g_per_cm3": 5.64, "hydrostatic_bulk_modulus_GPa": 154, "bulk_modulus_bounds_GPa": [154, 156], "shear_modulus_bounds_GPa": [72.1, 78.9], "universal_anisotropy_index": 0.49, "bulk_over_shear_modulus": 2.06, "young_moduli_along_x_y_z_GPa": [174, 249, 140], "linear_compressibilities_along_x_y_z_per_TPa": [2.59, 1.62, 2.28], "longitudinal_sound_speed_km_per_s": 6.74, "transverse_sound_speed_km_per_s": 3.66, "mean_sound_speed_km_per_s": 4.08, "debye_temperature_K": 539, "minimum_lattice_thermal_conductivity_W_per_m_K": 1.5}, "ground_state": {"method": "r²SCAN", "program": "dft", "energy_above_hull_meV_per_atom": 0, "magnetic_order": "none"}, "run_times": {"this_property": ["r²SCAN relaxation in a fixed cell for the elastic constants, 7 runs (14 atoms, 5×5×5 k-mesh): from 9 s (1 step) to 41 s (4 steps) on 4 vCPUs, summing to 2.9 min."]}}